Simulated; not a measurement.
{"formula": "Ca4InSb", "space_group": "P4/mmm", "property": "relaxed structure and formation energy", "method": {"name": "r²SCAN", "program": "dft", "known_error": "On alloys and other crystals with few anions or none in our tests, it missed measured formation enthalpies by 0.05 eV per atom and volumes by 1.5% on average. Its competing phases and elements may have used any of our builds. Put on one zero, their energies agreed within 0.13 meV per atom in nine of ten, but about one magnetic run in fifty ended in another state."}, "notes": ["A learned potential took the relaxation's first steps, and DFT finished it. No distortion of lower symmetry was looked for, except any that an order of spins or orbitals brings, so the crystal may be unstable against one.", "The values with spin–orbit coupling rest on a further run, with no atom moved. All the others leave it out.", "The hull is built from a list of measured and predicted phases of these elements, in the same method. Most of those were relaxed by a learned potential and then loosely by DFT, which in a few left the potential's cell as it was.", "The formation energy is relative to fcc Ca, tetragonal In and rhombohedral Sb.", "Our list of phases has no other structure of this formula, so none was compared."], "caution": "Some of these results are doubtful; see the notes after them.", "values": {"formation_energy_eV_per_atom": -0.741, "energy_above_hull_meV_per_atom": 35, "cohesive_energy_eV_per_atom": 2.95, "band_gap_eV": 0.0, "states_at_fermi_level_per_eV_per_atom": 0.12, "unenhanced_sommerfeld_coefficient_mJ_per_K2_per_mol_of_atoms": 0.29, "density_g_per_cm3": 3.07, "volume_Å3_per_atom": 35.83, "magnetic_order": "none", "formation_energy_with_spin_orbit_eV_per_atom": -0.743, "band_gap_with_spin_orbit_eV": 0.0, "states_at_fermi_level_with_spin_orbit_per_eV_per_atom": 0.12, "dimensions_of_bonding": 3, "is_polar": false, "nearest_neighbours_Å": {"Ca–In": 3.23, "Ca–Sb": 3.31}, "neighbours": {"Ca": "2 In at 3.23 Å, 2 Sb at 3.31 Å and 6 Ca (1 at 3.62, 4 at 3.78 and 1 at 3.91 Å)", "In": "8 Ca at 3.23 Å [cube]", "Sb": "8 Ca at 3.31 Å [cube]"}, "lowest_mixture_of_other_formulas": [{"formula": "Ca5Sb3", "space_group": "Pnma", "share_of_atoms": 0.444, "formation_energy_eV_per_atom": -1.194, "structure_is_from": "the Materials Project"}, {"formula": "Ca8In3", "space_group": "P-1", "share_of_atoms": 0.306, "formation_energy_eV_per_atom": -0.423, "structure_is_from": "the Materials Project"}, {"formula": "Ca2In", "space_group": "Pnma", "share_of_atoms": 0.25, "formation_energy_eV_per_atom": -0.468, "structure_is_from": "the Materials Project"}], "energy_above_that_mixture_meV_per_atom": 35}, "structure": {"cell": {"a": 5.346, "c": 7.523}, "sites": [["Ca", "4i", 0, 0.5, 0.2405], ["In", "1a", 0, 0, 0], ["Sb", "1d", 0.5, 0.5, 0.5]], "relaxed_in": "r²SCAN", "before_relaxation": {"source": "a calculated one from the Alexandria database", "space_group": "P4/mmm", "cell": {"a": 5.357, "c": 7.547}, "sites": [["Ca", "4i", 0, 0.5, 0.2412], ["In", "1a", 0, 0, 0], ["Sb", "1d", 0.5, 0.5, 0.5]]}}, "notes_on_the_results": {"notes": ["The states at the Fermi level are averaged over about 0.1 eV. Its bands overlap so little that this average may be what gives it most of them, so they and the Sommerfeld coefficient are only rough.", "No moments survive from a start with parallel spins.", "Any gap is under 0.05 eV, as the valence and conduction bands touch or nearly do.", "With spin–orbit coupling it has no gap, as the valence and conduction bands overlap by at least 0.02 eV. Without it there is none, as they overlap by at least 0.02 eV. The two overlaps come from different k-points, so a change in them needn't all be the coupling's.", "Its bands, in r²SCAN, touch or overlap only slightly, and that functional can close a real gap."]}, "run_times": {"relaxation_and_ground_state": ["The learned potential PET-MAD, first guess at the structure, which DFT may not use (6 atoms): 15 s on 4 vCPUs (AMD EPYC).", "r²SCAN single point, 3 runs (6 atoms): from 7 s (150 k-points, light settings) to 13 s (150 k-points, spin-polarised, light settings) on 4 vCPUs (Intel Xeon), summing to 30 s.", "r²SCAN relaxation (6 atoms, 245 k-points, 4 steps): 15 s on 4 vCPUs (Intel Xeon).", "r²SCAN relaxation (6 atoms, 392 k-points, 3 steps): 8 s on 16 vCPUs (Intel Xeon).", "r²SCAN single point with band energies, 3 runs (6 atoms, 216 k-points): from 10 s (bands at 22 k-points) to 27 s (bands at 123 k-points) on 4 vCPUs (Intel Xeon), summing to 47 s.", "r²SCAN single point with band energies (6 atoms, 216 k-points, bands at 334 k-points): 5 s on 16 vCPUs (AMD EPYC).", "r²SCAN single point with density of states (6 atoms, 108 k-points, 864-point k-mesh for the density of states): 20 s on 4 vCPUs (AMD EPYC).", "r²SCAN+SOC single point with density of states (6 atoms, 108 k-points, 864-point k-mesh for the density of states): 25 s on 16 vCPUs (Intel Xeon).", "r²SCAN+SOC single point with band energies (6 atoms, 108 k-points, bands at 11 k-points): 18 s on 4 vCPUs (Intel Xeon).", "Together these used 20 vCPU-minutes."]}}